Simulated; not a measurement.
{"formula": "K2CaThF8", "space_group": "I-4m2", "property": "refractive index and optical absorption", "method": {"name": "r²SCAN by independent particles, moved to HSE06's gap, without excitons, local fields, phonons or spin–orbit coupling", "program": "dft", "known_error": "In our tests on 54 crystals with direct gaps over 1.2 eV, it missed the refractive index measured below the gap by 3% on average, while Abbe numbers were about a quarter too high, and absorption near the edge was often only half the measured."}, "notes": ["The onsets rest on HSE06's gap, which is too narrow in such halides, and leave out excitons, which lower a real edge and so take back part of that error. In our tests on five, that gap lay from 1.5 eV under the measured edge of absorption to 0.3 above it.", "The remaining notes are on the crystal's structure and ground state.", "The gap of a halide in r²SCAN is typically 25 to 35% too narrow, by our tests."], "structure": {"cell": {"a": 5.875, "c": 11.13}, "sites": [["K", "2a", 0, 0, 0], ["K", "2c", 0, 0.5, 0.25], ["Ca", "2b", 0, 0, 0.5], ["Th", "2d", 0, 0.5, 0.75], ["F", "16j", 0.214, 0.2562, 0.6272]], "relaxed_in": "r²SCAN", "starting_structure": "a calculated one from the Alexandria database"}, "values": {"refractive_index_at_long_wavelengths": 1.47, "electronic_permittivity": 2.16, "refractive_index_at_589_nm": 1.48, "birefringence_at_long_wavelengths": 0.0, "birefringence_at_589_nm": 0.0, "abbe_number": 96, "onset_of_direct_absorption_at_1_per_μm_eV": 9.34, "onset_above_band_gap_eV": 0.25, "onset_of_direct_absorption_at_10_per_μm_eV": 9.45, "direct_absorption_at_589_nm_per_μm": 0, "efficiency_of_an_ideal_solar_cell_0.5_μm_thick_by_direct_absorption_percent": 0.0}, "ground_state": {"method": "r²SCAN", "program": "dft", "energy_above_hull_meV_per_atom": 35, "magnetic_order": "none"}, "notes_on_the_results": {"notes": ["Every transition is moved up by 1.54 eV, which makes the least direct gap 9.09 eV, as in HSE06. That is also its band gap.", "The transition across r²SCAN's least direct gap, at Γ, is forbidden or nearly so: its Kane energy 2|p|²/m is under 0.01 eV. The first transition at that point whose mean Kane energy is 1 eV or more lies 0.41 eV higher.", "The polarisations' onsets lie close together: their spread, from where one reaches 1 per μm to where all do, is 0.02 eV.", "Up to 16 eV, the mean ε₂, smoothed by 0.1 eV, has peaks of 1.4 at 9.7 eV, 2.8 at 12.4 eV and 2.3 at 14.5 eV."]}, "run_times": {"this_property": ["HSE06 single point with band energies (12 atoms, 32 k-points, bands at 5 k-points): 19 s on 16 vCPUs (Intel Xeon).", "r²SCAN single point with independent-particle optics (12 atoms, 5×5×5 k-mesh, 114 bands, k·p interpolation between the k-points): 79 s on 4 vCPUs (Intel Xeon).", "r²SCAN single point with independent-particle optics (12 atoms, 5×5×5 k-mesh, 1 k-point for the optics, 49 empty bands): 25 s on 4 vCPUs (Intel Xeon).", "Together these used 12 vCPU-minutes."]}}